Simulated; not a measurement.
{"property": "core-level binding energies and their shifts (XPS)", "surface": "dried amorphous SiO₂, with strained, exposed Si and 1.4 free OH per nm²", "species": "SiMe3(NMe2) ((dimethylamino)trimethylsilane), adsorbed whole. Its N is bonded to 1 Si of the surface.", "structure_from": "r²SCAN+rVV10 in our DFT code relaxed it, after a search with a learned potential. It's the lowest structure found in which the adsorbate stays whole, and its reactions, which may lead lower, weren't searched for.", "series": ["Core levels after adsorption of trimethylsilyl compounds, Me3SiX, on dried amorphous SiO₂, with strained, exposed Si and 1.4 free OH per nm², changing the group X", "Core levels after adsorption of SiMe3(NMe2) on amorphous SiO₂, changing how the surface is ended"], "slab": "The slab was cut from a glass that the learned potential PET-MAD-S 1.6 quenched from the melt, and that r²SCAN+rVV10 relaxed to zero stress. Its lower part is held, and the cut bonds there are capped with H or OH. That potential chose which silanols to condense, and annealed the top, and r²SCAN+rVV10 then chose among several forms. Here its cell has 58 O, 30 Si, 23 H, 5 C and N in all, on 1.45 nm², which makes 0.69 of the added species per nm². This is one patch of 1.5 nm² of one glass, whose sites differ from each other and from other patches'. It has strained small rings, and hollows about 5 Å deep. Its two silanols are a vicinal pair, with no hydrogen bond. One top Si is strongly flattened, and may be unusually reactive. The clean face is metastable, as a rearranged form of a slab of 95 atoms lies about 2.4 eV lower in r²SCAN+rVV10.", "definition": "A binding energy is the energy that takes one electron out of that atom's core shell, with the other electrons relaxed and the nuclei held, as in the main line of an X-ray photoelectron spectrum (XPS). It counts from the clean face's vacuum level, with the substrate's own lines held where they are on the clean face, as spectra are aligned in practice. A measured spectrum counts from the sample's Fermi level, and so lies several eV lower, so it's the distances between the lines here, the substrate's included, that compare with one. A shift is this line less the other, so that a positive one is a higher binding energy. Its initial-state part is the change in the depth of the shell's Kohn–Sham level without a hole, and its final-state part is the rest, which is negative where the hole is better screened. Satellites, multiplets and vibrations are left out.", "method": "Plane-wave PAW DFT in VASP 6.6.1, in r²SCAN, HSE06 and PBEsol, all on that one structure, with a cutoff of 450 eV, real-space projectors, Gaussian smearing of 0.05 eV, the Γ point, and the Coulomb kernel cut off across the vacuum. The PAW files are O, Si_GW, H, C and N_GW. Each energy is the difference of two self-consistent total energies, with and without the hole (ΔSCF). The hole is spherical and has no spin, and the rest of the core is frozen. The runs have no spin. The electron leaves the slab. Our own classical correction turns the thin slab, with a hole in every cell, into a thick solid with one hole. It treats the hole as a charge in a layered dielectric (after Komsa and Pasquarello, Phys. Rev. Lett. 110, 095505, 2013), whose permittivity is the slab's own answer to a field in r²SCAN. With a hole the bands' fillings are held, with few or no empty bands, so VASP's warnings of too few bands and of their order are expected. The energy is minimised until a step gains under 3 meV, or for at most 16 steps (twice, if those still gain over 30), in PBEsol from the ground state's orbitals, and then in each other functional from the last one's. That aims at the state which grows out of the ground state, though where the hole pulls an empty level down, electrons can drift into it. Charges are Bader's, from critic2, and count the hole's own. They're only a rough guide to a shift, since a hole makes its atom's basin swell, and the border between two atoms of one element moves easily. So a species' gain of Bader electrons overstates what the hole draws from the slab, most of all where its atom is bonded to the surface. A bond here is a distance within about 0.4 Å of the sum of two covalent radii.", "scale": "The calculation gives only differences, so each functional is made to match one measured line of each element, which no shift depends on: Si 2p3/2 at 107.1 eV in SiH4 gas (our estimate from the 107.3 eV that Ozaki et al., 2016 give for Si 2p, which we take for the doublet's centre); N 1s at 405.52 eV in NH3 gas (as given by Jana and Herbert, 2023); C 1s at 290.84 eV in CH4 gas (as given by Wang and Chong, 2025); O 1s at 539.9 eV in H2O gas (as given by Ozaki et al., 2016).", "known_errors": "Our lab check was on OH, water and small molecules on oxides, half of them on TiO₂. r²SCAN missed 14 measured shifts between two lines of one element in one sample by 0.30 eV on average, or 11% of their mean size (HSE06 by 0.31 eV and PBEsol by 0.29 eV), and by 1.1 at most, and had the right sign in 14 of the 14 of 0.2 eV or more. It missed 4 distances between lines of unlike elements by 0.34 eV on average, or 0.16% (HSE06 by 0.26 eV and PBEsol by 0.53 eV), and by 0.5 at most. That met our own marks. It had no case like this one, with such a species on this sort of substrate, so these values' errors may be larger. On the molecules by which we chose the PAW files, r²SCAN's shifts differed on average from those of all-electron PySCF, whose whole core relaxes, by 0.18 eV for Si (7%; 6 molecules; 0.11 eV in the final-state part alone), 0.04 eV for N (1%; 8 molecules; 0.02 eV in the final-state part alone), 0.05 eV for C (1%; 10 molecules; 0.03 eV in the final-state part alone) and 0.03 eV for O (2%; 8 molecules; 0.05 eV in the final-state part alone). In tests on a few insulators and semiconductors, a line moved by 0.03 eV on average and 0.16 at most with the holes twice as far apart, at the same coverage (21 holes, in PBEsol); by 0.03 eV on average and 0.10 at most with a thicker slab (9 holes, in PBEsol); by 0.01 eV on average and 0.08 at most with a finer k-mesh (15 holes, in PBEsol); by 0.03 eV on average and 0.13 at most with a cutoff of 600 eV and exact projectors (9 holes, in r²SCAN). Between our thin slabs of one compound, the distance of the substrate's own lines from each other varies by up to about 0.4 eV (0.7 in SrTiO₃). No shift of a surface species from a free molecule was checked against measurements, and such a one also has the error of the face's vacuum level. The lines are for this coverage, and include the field of the species in the other cells. In three PBEsol tests outside metals, a quarter of the coverage moved a line by 0.14 to 0.37 eV, or 14 to 27% of the species' change to the vacuum level. A line also depends on its structure: bonds 0.02 Å shorter moved one molecule's Hf 4f by 0.22 eV.", "substrate": {"about": "Its own lines are of a hole on one atom near the clean slab's middle, which is only 5 Å under its outermost atoms, moved by their initial-state shifts to the mean of that element's atoms there.", "binding_energy_eV": {"Si 2p3/2": {"r²SCAN": 108.81, "HSE06": 108.85, "PBEsol": 108.57}, "O 1s": {"r²SCAN": 538.17, "HSE06": 538.16, "PBEsol": 538.18}}, "standard_deviation_of_those_atoms'_levels_in_r²SCAN_eV": {"Si": 0.18, "O": 0.16}, "electronic_permittivity_in_the_slab's_middle_in_r²SCAN": 2.3, "change_of_the_vacuum_level_from_the_clean_face's_in_r²SCAN_eV": -1.2}, "lines": [{"line": "Si 2p3/2", "atom": "Si1", "which_is": "Si in SiMe3(NMe2), bonded to 3 C and N", "atoms_like_it_with_itself": 1, "bond_lengths_ang": {"C": [1.85, 1.86, 1.87], "N": [1.87]}, "height_over_the_clean_face's_outermost_heavy_atom_ang": 1.4, "binding_energy_eV": {"r²SCAN": 107.09, "HSE06": 107.14, "PBEsol": 107.03}, "shifts": [{"from": "the substrate's own line", "eV": {"r²SCAN": -1.72, "HSE06": -1.71, "PBEsol": -1.54}, "initial-state_part_in_r²SCAN_eV": -1.28, "final-state_part_in_r²SCAN_eV": -0.44}, {"from": "free SiMe3(NMe2)'s Si bonded to N and 3 C", "eV": {"r²SCAN": 1.24, "HSE06": 1.27, "PBEsol": 1.17}, "initial-state_part_in_r²SCAN_eV": 1.94, "final-state_part_in_r²SCAN_eV": -0.7}], "in_r²SCAN": {"bader_charge_without_and_with_the_hole_e": [2.82, 1.97], "species'_gain_of_bader_electrons_with_the_hole": 0.09, "correction_for_the_hole's_images_already_included_eV": 2.46}}, {"line": "N 1s", "atom": "N2", "which_is": "N in SiMe3(NMe2), bonded to 2 C and Si, and to Si of the surface", "atoms_like_it_with_itself": 1, "bond_lengths_ang": {"C": [1.5, 1.5], "Si": [1.87], "surface Si": [1.94]}, "height_over_the_clean_face's_outermost_heavy_atom_ang": 0.2, "binding_energy_eV": {"r²SCAN": 406.12, "HSE06": 406.21, "PBEsol": 406.2}, "shifts": [{"from": "free SiMe3(NMe2)'s N bonded to 2 C and Si", "eV": {"r²SCAN": 2.39, "HSE06": 2.45, "PBEsol": 2.31}, "initial-state_part_in_r²SCAN_eV": 3.44, "final-state_part_in_r²SCAN_eV": -1.05}], "in_r²SCAN": {"bader_charge_without_and_with_the_hole_e": [-1.58, -1.36], "species'_gain_of_bader_electrons_with_the_hole": 0.14, "correction_for_the_hole's_images_already_included_eV": 2.36}}, {"line": "C 1s", "atom": "C3", "which_is": "C in SiMe3(NMe2), bonded to 3 H and N", "atoms_like_it_with_itself": 2, "bond_lengths_ang": {"H": [1.08, 1.09, 1.09], "N": [1.5]}, "height_over_the_clean_face's_outermost_heavy_atom_ang": 0.9, "binding_energy_eV": {"r²SCAN": 291.93, "HSE06": 291.98, "PBEsol": 291.85}, "shifts": [{"from": "free SiMe3(NMe2)'s C bonded to 3 H and N", "eV": {"r²SCAN": 0.77, "HSE06": 0.81, "PBEsol": 0.71}, "initial-state_part_in_r²SCAN_eV": 1.6, "final-state_part_in_r²SCAN_eV": -0.83}], "in_r²SCAN": {"bader_charge_without_and_with_the_hole_e": [0.33, -0.78], "species'_gain_of_bader_electrons_with_the_hole": 0.1, "range_of_the_like_atoms'_initial-state_shifts_from_this_one_eV": [0.0, 0.16], "correction_for_the_hole's_images_already_included_eV": 2.4}}, {"line": "C 1s", "atom": "C4", "which_is": "C in SiMe3(NMe2), bonded to 3 H and Si", "atoms_like_it_with_itself": 1, "bond_lengths_ang": {"H": [1.09, 1.09, 1.09], "Si": [1.85]}, "height_over_the_clean_face's_outermost_heavy_atom_ang": 0.5, "binding_energy_eV": {"r²SCAN": 289.83, "HSE06": 289.87, "PBEsol": 289.84}, "shifts": [{"from": "free SiMe3(NMe2)'s C bonded to 3 H and Si", "eV": {"r²SCAN": 0.13, "HSE06": 0.15, "PBEsol": 0.08}, "initial-state_part_in_r²SCAN_eV": 0.93, "final-state_part_in_r²SCAN_eV": -0.8}], "in_r²SCAN": {"bader_charge_without_and_with_the_hole_e": [-0.77, -1.46], "species'_gain_of_bader_electrons_with_the_hole": 0.07, "correction_for_the_hole's_images_already_included_eV": 2.39}}, {"line": "C 1s", "atom": "C5", "which_is": "C in SiMe3(NMe2), bonded to 3 H and Si", "atoms_like_it_with_itself": 2, "bond_lengths_ang": {"H": [1.09, 1.09, 1.09], "Si": [1.86]}, "height_over_the_clean_face's_outermost_heavy_atom_ang": 1.9, "binding_energy_eV": {"r²SCAN": 290.46, "HSE06": 290.5, "PBEsol": 290.45}, "shifts": [{"from": "free SiMe3(NMe2)'s C bonded to 3 H and Si", "eV": {"r²SCAN": 0.8, "HSE06": 0.82, "PBEsol": 0.72}, "initial-state_part_in_r²SCAN_eV": 1.47, "final-state_part_in_r²SCAN_eV": -0.67}], "in_r²SCAN": {"bader_charge_without_and_with_the_hole_e": [-0.75, -1.39], "species'_gain_of_bader_electrons_with_the_hole": 0.07, "range_of_the_like_atoms'_initial-state_shifts_from_this_one_eV": [0.0, 0.13], "correction_for_the_hole's_images_already_included_eV": 2.51}}, {"line": "Si 2p3/2", "atom": "Si6", "which_is": "surface Si bonded to 4 O, and to N of the species", "atoms_like_it_with_itself": 1, "bond_lengths_ang": {"O": [1.71, 1.71, 1.73, 1.77], "species N": [1.94]}, "height_over_the_clean_face's_outermost_heavy_atom_ang": -1.5, "binding_energy_eV": {"r²SCAN": 108.98, "HSE06": 109.06, "PBEsol": 108.72}, "shifts": [{"from": "the substrate's own line", "eV": {"r²SCAN": 0.17, "HSE06": 0.21, "PBEsol": 0.15}, "initial-state_part_in_r²SCAN_eV": 0.6, "final-state_part_in_r²SCAN_eV": -0.43}], "in_r²SCAN": {"bader_charge_without_and_with_the_hole_e": [3.2, 3.22], "correction_for_the_hole's_images_already_included_eV": 2.23}}], "agreement_of_the_functionals": {"shifts_whose_sign_they_agree_on": 6, "shifts_whose_sign_they_disagree_on": 0, "other_shifts_within_0.1_eV_of_zero_in_one_or_more": 1, "their_mean_span": "0.10 eV, or 10% of the shifts' mean size"}, "clean_face's_top_atoms'_binding_energies_in_r²SCAN_eV": ["Si bonded to 4 O, 1.1 Å deep: 109.34"], "structure": {"about": "In Å, with z along the outward normal. The atoms with lines are numbered, and the rest of the species and the slab's nearest atoms follow.", "cell_ang": [[12.048, 0.0, 0.0], [-0.184, 12.041, 0.0], [0.0, 0.0, 24.0]], "atoms": ["Si1 0.00 0.00 0.00", "N2 0.82 1.26 -1.11", "C3 0.84 2.59 -0.41", "C4 -0.12 -1.62 -0.87", "C5 -1.63 0.73 0.53", "Si6 -0.05 1.35 -2.84", "H -0.56 -2.35 -0.18", "H -0.75 -1.58 -1.76", "H 0.86 -2.01 -1.16", "C 1.11 -0.19 1.49", "H 2.05 -0.69 1.25", "H 0.59 -0.84 2.20", "H 1.33 0.74 2.01", "H -2.33 -0.08 0.75", "H -2.08 1.36 -0.23", "H -1.52 1.32 1.44", "C 2.26 0.87 -1.27", "H -0.17 2.91 -0.18", "H 1.30 3.33 -1.06", "H 1.42 2.50 0.51", "H 2.35 -0.18 -1.51", "H 2.79 1.07 -0.34", "H 2.71 1.47 -2.07", "O 0.99 2.33 -3.79", "O -0.84 2.81 -2.42", "O 0.83 -0.04 -3.38", "O -1.59 0.51 -2.70", "O 2.81 -3.44 -1.89", "O -3.36 2.43 -2.38", "O 2.97 -1.71 -3.75", "O -1.42 1.80 -5.25", "O 3.07 0.65 -4.78", "O -1.93 -4.33 -1.70", "Si 2.02 -0.52 -4.37", "Si -3.19 0.87 -2.93", "O 2.72 -6.03 -1.37", "Si 1.00 3.05 -5.21", "Si -2.18 3.60 -2.70", "Si 3.93 -2.65 -2.85", "O 0.46 -5.13 -2.13", "O 5.19 -1.66 -2.37", "Si 2.06 -4.88 -2.31", "O -1.90 5.10 -2.05", "O -1.24 -0.83 -5.16", "H -2.86 -4.26 -1.90", "O -4.45 -0.06 -2.34", "H 3.63 -5.89 -1.10"]}, "run_times": ["the ground state of a slab in VASP, in PBEsol and then r²SCAN and then HSE06, with its answer to a field (117 atoms): 1,147 s on 16 vCPUs (AMD EPYC).", "a core hole of a slab in VASP, in PBEsol and then r²SCAN and then HSE06, 6 runs (117 atoms): 465 to 790 s each on 16 vCPUs (AMD EPYC, Intel Xeon)."]}